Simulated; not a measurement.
{"material": "amorphous SiO₂/largely crystalline HfO₂ with an oxide layer of 75% B and 25% Ga", "family": "dipole layers between amorphous silica and largely crystalline hafnia", "design": {"dopant": "B", "codopant": "Ga", "share": 25}, "added_cations_1e14_per_cm2": {"B": 5.44, "Ga": 1.81}, "method": "Learned potentials made this structure. NEP89 quenched the two films, and PET-MAD relaxed them, and then, with every mass set to 25 u, melted the middle of the stack at 5000 K, held it at 3200 K for 4.5 ps, cooled it to 1400 K in 9 ps and then to 100 K, and relaxed it. r²SCAN at 500 eV (PAW, Γ point, dipole correction) then relaxed it for up to 12 steps, towards 0.12 eV/Å. Atoms tagged 0 stayed where the potentials put them, and those tagged 2 moved as one body. The undoped stacks' and crystalline oxides' values were calculated beforehand in the DFT code, with the same PAW files. A threshold shift is the vacuum step of a blank, which is the same stack with a layer of HfO₂, less this stack's.", "check_against_measurements": "This method missed its check: for six elements, differences between mean shifts were 0.32 V off, where 0.25 was allowed and predicting no change gives 0.44. That supports a large change's direction, and not its size. The other quantities are unchecked. No measured shift was compared for B. No measured shift was compared for Ga.", "limits": "There is no silicon channel, gate metal or fixed charge, and the layer was put at the interface by hand. The potentials have no explicit long-range electrostatics. PET-MAD's energies favour large dipoles more than r²SCAN's do, so it probably exaggerates differences between layers. The slab's free faces can set its gap. The melt's height is fixed by an assumed volume for each oxide, which the added thickness mostly repeats.", "note": "This is one small glass. Its step scatters from glass to glass by 0.6 to 1.2 V, depending on the layer, so only the mean of many is a prediction. A state's shares are as the DFT code divides it among the atoms, and another division would give other shares.", "zero_of_the_shifts": "The blank only adds HfO₂ to HfO₂, which should shift nothing, yet its vacuum step lies 0.26 ± 0.05 V from that of the stack with no layer, for an unknown cause. So the zero of these shifts is unsure by about that much, and those from the blank were mostly more negative than the measured ones.", "threshold_shift_of_all_cells_V": {"mean": 0.026, "standard_error": 0.08, "cells": 128, "mean_from_the_stack_with_no_layer": 0.29}, "r2SCAN": {"vacuum_step_hafnia_less_silica_eV": -1.877, "slab_gap_eV": 4.242, "highest_filled_state_shares": {"O": 0.95, "Si": 0.0, "Hf": 0.04, "B": 0.0, "Ga": 0.01}, "lowest_empty_state_shares": {"O": 0.4, "Si": 0.0, "Hf": 0.6, "B": 0.0, "Ga": 0.0}, "threshold_shift_V": 0.611, "largest_force_left_eV_per_angstrom": 0.102, "dopants": {"B": {"effective_coordination_number": 2.97, "oxygen_bond_angstrom": 1.375, "share_of_its_oxygens_on_Si": 0.22, "share_of_its_oxygens_on_Hf": 0.67}, "Ga": {"effective_coordination_number": 3.92, "oxygen_bond_angstrom": 1.849, "share_of_its_oxygens_on_Si": 0.25, "share_of_its_oxygens_on_Hf": 0.62}}, "Si_O_Si_bridges": 44, "oxygens_on_one_Si": 8, "O_O_bonds": 0}, "structure_from_the_learned_potentials": {"cell_angstrom": [10.5, 10.5, 29.0], "elements": "O O Si O O O O O O Si Si O Si Si Si O O O Si O O O Si O O O Si Si O O Si O O O Si O Si O O Si O O O O O Si O Si O Si Si O O Si Si Si O O O O O Si O O O O Si Si O O O O Hf O O Hf Hf O O Hf O O O Hf O O O O O O O O O Hf O O O Hf Hf O O Hf O Hf O O Hf O Hf O Hf O O O Hf O Hf Hf O O O O O Hf Hf O Hf Hf Hf Hf O O O O O O Hf O O O O Hf O O B B B O O O B O Ga O O B Ga O O B O O O O", "tags": "01111011100000101111101111100001011011100010001001100011011011101101010121122121111122211211222211222111122221212111122222112112111111221122222211111111111111111111", "positions_angstrom": [[4.499, 5.243, 8.296], [1.859, 2.578, 10.129], [7.197, 6.058, 12.848], [7.77, 0.273, 17.501], [2.149, 8.574, 12.18], [5.368, 9.921, 8.126], [8.01, 6.068, 14.232], [9.278, 0.064, 10.423], [10.255, 5.315, 10.676], [0.792, 3.009, 8.947], [7.914, 2.068, 6.672], [8.447, 5.785, 8.806], [2.76, 0.124, 5.932], [0.438, 2.083, 6.162], [8.945, 6.203, 10.312], [2.792, 8.955, 5.519], [1.535, 4.085, 12.143], [9.256, 7.81, 10.614], [0.315, 5.115, 12.194], [7.914, 5.676, 11.446], [0.806, 8.408, 14.52], [0.823, 3.657, 5.777], [3.207, 8.392, 10.977], [5.955, 1.116, 10.104], [7.076, 9.078, 10.525], [7.99, 2.157, 11.417], [1.567, 2.496, 11.772], [3.788, 9.513, 8.32], [1.086, 4.467, 8.228], [6.609, 2.054, 5.667], [2.963, 7.455, 6.35], [3.182, 6.881, 10.298], [4.731, 3.863, 6.042], [6.01, 5.013, 13.032], [4.428, 5.907, 9.824], [4.02, 1.155, 5.514], [4.899, 4.099, 12.345], [0.664, 6.596, 12.648], [4.64, 8.69, 11.648], [8.201, 5.135, 7.349], [9.337, 1.757, 5.919], [6.716, 5.608, 6.78], [0.1, 1.794, 11.928], [8.079, 3.522, 7.377], [2.84, 0.066, 7.551], [6.01, 0.874, 8.542], [5.734, 6.871, 10.074], [5.057, 2.26, 6.2], [9.622, 5.495, 6.579], [9.419, 1.66, 10.824], [6.492, 1.549, 11.553], [3.342, 8.028, 7.827], [1.396, 0.926, 5.472], [5.08, 5.308, 6.767], [1.671, 7.591, 13.397], [9.327, 5.247, 14.728], [7.493, 1.018, 7.863], [0.299, 0.148, 17.552], [3.813, 3.964, 13.555], [1.676, 6.366, 6.366], [4.432, 4.686, 10.908], [6.022, 8.051, 11.186], [9.823, 2.709, 9.645], [4.261, 6.503, 5.969], [3.165, 9.529, 9.824], [9.844, 4.53, 13.361], [0.707, 5.04, 6.716], [8.594, 9.247, 11.105], [0.707, 1.94, 7.744], [5.452, 2.608, 12.148], [5.08, 1.998, 7.813], [6.512, 0.318, 12.575], [9.087, 4.752, 21.989], [5.552, 5.047, 19.797], [2.561, 3.845, 15.801], [3.836, 2.165, 23.094], [7.336, 2.166, 23.096], [4.032, 2.838, 17.958], [5.585, 6.114, 23.47], [3.262, 2.144, 14.711], [1.789, 10.019, 19.885], [0.355, 4.918, 17.945], [9.016, 5.298, 19.741], [9.13, 9.301, 17.809], [0.332, 8.889, 21.713], [9.088, 3.31, 23.518], [3.835, 8.888, 21.71], [5.532, 7.7, 20.048], [7.382, 8.337, 18.808], [3.84, 6.166, 21.511], [9.062, 4.118, 15.838], [1.812, 1.176, 15.868], [7.33, 8.887, 21.712], [9.08, 10.001, 21.996], [7.334, 6.168, 21.511], [9.081, 0.866, 23.469], [9.115, 2.446, 19.318], [0.392, 6.274, 19.426], [5.583, 10.004, 21.999], [7.34, 3.638, 21.703], [2.085, 3.308, 23.512], [0.281, 1.204, 19.4], [10.04, 7.852, 18.81], [5.457, 4.199, 17.245], [0.452, 2.426, 17.409], [0.336, 6.169, 21.51], [5.588, 4.754, 21.988], [5.584, 0.869, 23.475], [0.332, 7.411, 23.099], [9.135, 10.378, 19.779], [3.834, 7.412, 23.099], [5.908, 10.032, 19.81], [9.08, 8.556, 23.524], [5.416, 6.762, 17.821], [8.992, 3.928, 17.809], [3.13, 9.798, 18.072], [7.118, 6.301, 19.356], [0.334, 2.165, 23.093], [2.083, 6.112, 23.466], [3.838, 3.636, 21.701], [2.084, 0.866, 23.466], [0.332, 0.917, 21.51], [2.342, 7.753, 19.161], [7.374, 1.254, 19.279], [7.33, 7.412, 23.1], [3.544, 5.229, 17.793], [2.151, 3.768, 17.954], [2.083, 10.0, 21.994], [6.408, 1.233, 16.096], [3.927, 6.368, 19.391], [4.442, 0.528, 15.169], [5.219, 0.487, 17.556], [2.104, 2.172, 19.375], [2.527, 1.796, 12.874], [3.841, 0.917, 21.512], [2.083, 8.555, 23.522], [4.076, 1.254, 19.192], [4.628, 8.119, 16.003], [7.331, 0.918, 21.513], [0.336, 3.638, 21.699], [5.581, 8.559, 23.528], [2.087, 4.752, 21.988], [9.084, 6.114, 23.468], [5.586, 3.312, 23.514], [10.352, 7.782, 15.294], [6.255, 8.743, 19.514], [0.855, 1.229, 16.798], [2.158, 5.094, 19.844], [7.494, 0.241, 14.688], [5.674, 2.107, 19.837], [5.018, 6.942, 16.513], [9.505, 8.496, 16.071], [4.17, 9.776, 16.521], [8.527, 9.586, 12.737], [4.996, 5.742, 15.766], [7.544, 10.358, 13.383], [3.404, 5.25, 14.843], [6.63, 7.537, 12.596], [2.858, 6.762, 14.084], [2.377, 9.134, 19.006], [7.366, 5.147, 17.732], [5.345, 2.946, 15.646], [7.092, 2.682, 17.564], [10.326, 6.391, 15.321]]}, "structure_after_r2SCAN": {"cell_angstrom": [10.5, 10.5, 29.0], "elements": "O O Si O O O O O O Si Si O Si Si Si O O O Si O O O Si O O O Si Si O O Si O O O Si O Si O O Si O O O O O Si O Si O Si Si O O Si Si Si O O O O O Si O O O O Si Si O O O O Hf O O Hf Hf O O Hf O O O Hf O O O O O O O O O Hf O O O Hf Hf O O Hf O Hf O O Hf O Hf O Hf O O O Hf O Hf Hf O O O O O Hf Hf O Hf Hf Hf Hf O O O O O O Hf O O O O Hf O O B B B O O O B O Ga O O B Ga O O B O O O O", "tags": "01111011100000101111101111100001011011100010001001100011011011101101010121122121111122211211222211222111122221212111122222112112111111221122222211111111111111111111", "positions_angstrom": [[4.499, 5.243, 8.296], [1.932, 2.502, 10.007], [7.351, 6.044, 12.755], [8.116, 0.322, 17.197], [2.376, 8.581, 12.217], [5.368, 9.921, 8.126], [8.114, 5.916, 14.16], [9.413, 0.054, 10.251], [10.462, 5.33, 10.521], [0.792, 3.009, 8.947], [7.914, 2.068, 6.672], [8.447, 5.785, 8.806], [2.76, 0.124, 5.932], [0.438, 2.083, 6.162], [9.131, 6.206, 10.219], [2.792, 8.955, 5.519], [1.688, 3.986, 12.01], [9.491, 7.803, 10.448], [0.525, 5.076, 12.024], [8.166, 5.717, 11.411], [0.912, 8.332, 14.404], [0.823, 3.657, 5.777], [3.364, 8.386, 10.965], [5.988, 1.105, 10.105], [7.26, 8.981, 10.38], [8.107, 2.036, 11.434], [1.708, 2.402, 11.64], [3.788, 9.513, 8.32], [1.086, 4.467, 8.228], [6.609, 2.054, 5.667], [2.963, 7.455, 6.35], [3.326, 6.851, 10.342], [4.731, 3.863, 6.042], [6.151, 5.008, 12.795], [4.529, 5.857, 9.818], [4.02, 1.155, 5.514], [5.061, 4.027, 12.207], [0.966, 6.515, 12.518], [4.834, 8.712, 11.523], [8.201, 5.135, 7.349], [9.337, 1.757, 5.919], [6.716, 5.608, 6.78], [0.252, 1.69, 11.859], [8.079, 3.522, 7.377], [2.84, 0.066, 7.551], [6.01, 0.874, 8.542], [5.865, 6.767, 10.085], [5.057, 2.26, 6.2], [9.622, 5.495, 6.579], [9.532, 1.604, 10.791], [6.604, 1.441, 11.541], [3.342, 8.028, 7.827], [1.396, 0.926, 5.472], [5.08, 5.308, 6.767], [1.869, 7.538, 13.352], [9.488, 5.126, 14.525], [7.493, 1.018, 7.863], [0.611, 0.074, 17.18], [3.95, 3.972, 13.382], [1.676, 6.366, 6.366], [4.545, 4.534, 10.772], [6.196, 8.01, 11.109], [9.853, 2.746, 9.68], [4.261, 6.503, 5.969], [3.191, 9.519, 9.829], [9.983, 4.499, 13.122], [0.707, 5.04, 6.716], [8.785, 9.207, 10.922], [0.707, 1.94, 7.744], [5.614, 2.513, 12.216], [5.08, 1.998, 7.813], [6.671, 0.137, 12.463], [9.448, 4.757, 21.625], [5.917, 5.055, 19.41], [2.841, 3.754, 15.585], [4.197, 2.171, 22.73], [7.697, 2.172, 22.732], [4.402, 2.886, 17.707], [5.946, 6.12, 23.105], [3.561, 2.098, 14.428], [2.147, 10.001, 19.512], [0.699, 4.884, 17.626], [9.37, 5.296, 19.404], [9.408, 9.296, 17.474], [0.693, 8.894, 21.349], [9.449, 3.315, 23.154], [4.196, 8.893, 21.346], [5.868, 7.71, 19.702], [7.709, 8.358, 18.463], [4.2, 6.172, 21.146], [9.346, 3.921, 15.573], [2.153, 1.092, 15.542], [7.691, 8.892, 21.347], [9.441, 10.006, 21.632], [7.694, 6.173, 21.146], [9.442, 0.872, 23.104], [9.49, 2.433, 19.025], [0.755, 6.278, 19.059], [5.944, 10.01, 21.635], [7.701, 3.643, 21.338], [2.446, 3.313, 23.148], [0.638, 1.162, 19.037], [10.373, 7.83, 18.429], [5.82, 4.248, 16.97], [0.827, 2.349, 17.114], [0.697, 6.174, 21.145], [5.949, 4.76, 21.623], [5.945, 0.875, 23.111], [0.693, 7.416, 22.735], [9.487, 10.359, 19.447], [4.195, 7.418, 22.735], [6.247, 10.039, 19.466], [9.44, 8.561, 23.159], [5.766, 6.777, 17.482], [9.334, 3.908, 17.544], [3.495, 9.771, 17.7], [7.485, 6.325, 18.992], [0.695, 2.17, 22.728], [2.444, 6.118, 23.101], [4.199, 3.642, 21.336], [2.445, 0.871, 23.102], [0.692, 0.923, 21.145], [2.681, 7.743, 18.785], [7.721, 1.281, 18.975], [7.691, 7.417, 22.736], [3.856, 5.262, 17.413], [2.495, 3.739, 17.663], [2.444, 10.005, 21.63], [6.775, 1.315, 15.816], [4.274, 6.375, 19.023], [4.842, 0.564, 14.866], [5.57, 0.538, 17.252], [2.452, 2.143, 19.076], [2.76, 1.707, 12.644], [4.202, 0.923, 21.147], [2.444, 8.56, 23.157], [4.438, 1.276, 18.885], [5.111, 8.165, 15.642], [7.692, 0.923, 21.148], [0.697, 3.643, 21.334], [5.942, 8.564, 23.164], [2.448, 4.757, 21.623], [9.445, 6.12, 23.103], [5.947, 3.317, 23.15], [10.428, 7.668, 15.09], [6.583, 8.751, 19.171], [1.194, 1.16, 16.467], [2.526, 5.097, 19.494], [7.883, 0.322, 14.451], [6.022, 2.11, 19.566], [5.408, 6.964, 16.156], [9.494, 8.364, 15.775], [4.589, 9.791, 16.192], [8.766, 9.534, 12.548], [5.344, 5.756, 15.442], [7.807, 10.306, 13.202], [3.663, 5.223, 14.728], [6.803, 7.536, 12.54], [3.035, 6.77, 14.132], [2.731, 9.12, 18.625], [7.754, 5.196, 17.371], [5.717, 3.016, 15.388], [7.422, 2.725, 17.349], [10.46, 6.282, 15.128]]}, "run_times": ["melt and quench of 2 cells with the learned potential PET-MAD, 64 runs (164 atoms): 2,203 to 5,410 s each on 4 vCPUs (AMD EPYC, Intel Xeon).", "r²SCAN relaxation, 128 runs (164 atoms): 99 to 746 s each on 16 vCPUs (AMD EPYC, Intel Xeon).", "HSE06 single point, 4 runs (164 atoms): 382 to 985 s each on 16 vCPUs (AMD EPYC, Intel Xeon)."]}